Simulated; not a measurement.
{"formula": "RbTlBeCl4", "space_group": "P2_1/m", "property": "spin–orbit splittings at the band edges", "method": {"name": "r²SCAN with spin–orbit coupling", "program": "dft", "known_error": "In our tests on 11 semiconductors with no atom heavier than tellurium, r²SCAN's split-off energies were typically 5% under the measured ones (in Carrier and Wei, arXiv:cond-mat/0403409), while its gaps are usually too narrow, and its spin splittings have had only one test against measurement (Sakano et al., arXiv:1205.3005)."}, "notes": ["The bands, and so the gap, were made self-consistent with spin–orbit coupling, with no atom moved.", "The crystal has an inversion, which with time reversal keeps every level twofold, so no band's spins are split.", "Coordinates of k are in the reciprocal axes of the conventional cell.", "The remaining notes are on the crystal's structure and ground state.", "Without spin–orbit coupling, the gap in r²SCAN+rVV10 of a halide of Tl or Pb is typically about 10% too narrow.", "With spin–orbit coupling a gap in r²SCAN+rVV10 is usually too narrow, so it needn't be nearer the real one than the gap without."], "values": {"r²SCAN_gap_without_the_coupling_eV": 5.16, "r²SCAN_gap_with_the_coupling_eV": 4.72, "valence_top_at": "near k = (0, 0.46, 0.5)", "conduction_bottom_at": "near k = (0.43, 0.02, −0.63)", "valence_spin_splitting_meV": 0, "valence_spin_splitting_coefficient_α_eV_Å": 0, "conduction_spin_splitting_meV": 0, "conduction_spin_splitting_coefficient_α_eV_Å": 0}, "structure": {"cell": {"a": 6.545, "b": 6.73, "c": 8.993, "beta": 109.06}, "sites": [["Rb", "2e", 0.2051, 0.25, 0.0296], ["Tl", "2e", 0.3192, 0.25, 0.5887], ["Be", "2e", 0.8256, 0.25, 0.2323], ["Cl", "2e", 0.6059, 0.25, 0.3463], ["Cl", "2e", 0.6806, 0.25, -0.008], ["Cl", "4f", -0.0197, 0.5083, 0.7069]], "relaxed_in": "r²SCAN+rVV10", "starting_structure": "a calculated one from the Alexandria database"}, "ground_state": {"method": "r²SCAN+rVV10", "program": "dft", "energy_above_hull_meV_per_atom": 11, "magnetic_order": "none"}, "notes_on_the_results": {"notes": ["Without the coupling, neither edge is a threefold level that lies clear of the other bands, so no split-off energy is given."]}, "run_times": {"this_property": ["r²SCAN single point, 2 runs (14 atoms): 12 s (24 k-points) and 33 s (96 k-points) on 4 vCPUs (Intel Xeon).", "r²SCAN single point with band energies, 3 runs (14 atoms, 24 k-points): from 9 s (bands at 54 k-points) to 14 s (bands at 86 k-points) on 16 vCPUs (Intel Xeon), summing to 33 s.", "r²SCAN+SOC single point with band energies (14 atoms, 24 k-points, with a search for the band edges over many further k-points): 6 s on 16 vCPUs (AMD EPYC).", "Together these used 13 vCPU-minutes."]}}